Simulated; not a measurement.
{"formula": "Li3TbY2Se6", "space_group": "C2/m", "property": "relaxed structure and formation energy", "method": {"name": "r²SCAN", "program": "our DFT code", "known_error": "On compounds of trivalent lanthanides with 4f in the core in our tests, it missed measured volumes by 1.5% and five formation enthalpies by 0.1 eV per atom on average. Its competing phases and elements may have used any of our builds. Put on one zero, their energies agreed within 0.13 meV per atom in nine of ten, but about one magnetic run in fifty ended in another state."}, "notes": ["A learned potential took the relaxation's first steps, and DFT finished it. No distortion of lower symmetry was looked for, except any that an order of spins or orbitals brings, so the crystal may be unstable against one.", "The hull is built from a list of measured and predicted phases of these elements, in the same method. Most of those were relaxed by a learned potential and then loosely by DFT, which in a few left the potential's cell as it was.", "A label such as Li1 counts that element's sites, in the structure's order.", "The formation energy is relative to bcc Li, hcp Tb (taken without spin, though weak 5d moments would lower that metal by about 20 meV per atom in r²SCAN with 4f frozen), hcp Y (ferromagnetic in r²SCAN, unlike the real metal; the moments lower that metal by about 40 meV per Y atom) and trigonal Se.", "Our list of phases has no other structure of this formula, so none was compared.", "Tb is calculated as trivalent, with its 4f electrons held in the core, so their moment and levels are left out. Its PAW file is pslibrary's, regenerated with an added f projector that was set by agreement with VASP.", "Holding 4f in the core leaves false steps in formation energy from one lanthanide to the next. The energy above the hull mostly cancels these steps. A frozen 4f shell overstates the lanthanides' contraction. In our r²SCAN tests against measured cells, insulators' volumes were typically 2% too large with Pr or Nd and 1 to 2% too small with Dy to Tm, against 0.5% too large with Y, La or Lu.", "The gap in r²SCAN is typically 20 to 30% too narrow, by our tests."], "structure": {"cell": {"a": 7.043, "b": 12.2, "c": 6.905, "beta": 109.88}, "sites": [["Li", "2a", 0, 0, 0], ["Li", "4g", 0, 0.333, 0], ["Tb", "2d", 0, 0.5, 0.5], ["Y", "4h", 0, 0.1667, 0.5], ["Se", "4i", 0.2499, 0, 0.752], ["Se", "8j", 0.249, 0.167, 0.2482]], "relaxed_in": "r²SCAN", "before_relaxation": {"source": "a calculated one from the Alexandria database", "space_group": "C2/m", "cell": {"a": 7.062, "b": 12.233, "c": 6.915, "beta": 109.89}, "sites": [["Li", "2a", 0, 0, 0], ["Li", "4g", 0, 0.3327, 0], ["Tb", "2d", 0, 0.5, 0.5], ["Y", "4h", 0, 0.1666, 0.5], ["Se", "4i", 0.2505, 0, 0.754], ["Se", "8j", 0.2484, 0.1671, 0.2462]]}}, "values": {"formation_energy_eV_per_atom": -1.961, "energy_above_hull_meV_per_atom": 0, "band_gap_eV": 1.96, "gap_is_direct": false, "least_direct_gap_eV": 2.52, "density_g_per_cm3": 4.95, "volume_Å3_per_atom": 23.25, "magnetic_order_without_4f_moments": "none", "dimensions_of_bonding": 3, "is_polar": false, "nearest_neighbours_Å": {"Li–Se": 2.84, "Y–Se": 2.86, "Tb–Se": 2.87}, "neighbours": {"Li1": "6 Se (2 at 2.84 and 4 at 2.85 Å) [LiSe₆ octahedron]", "Li2": "6 Se (2 at 2.84 and 4 at 2.85 Å) [LiSe₆ octahedron]", "Tb": "6 Se at 2.87 Å [TbSe₆ octahedron]", "Y": "6 Se at 2.86 Å [YSe₆ octahedron]", "Se1": "3 Li (1 at 2.84 and 2 at 2.85 Å), 2 Y at 2.86 Å and 1 Tb at 2.87 Å", "Se2": "3 Li (1 at 2.84 and 2 at 2.85 Å), 2 Y at 2.86 Å and 1 Tb at 2.87 Å"}, "lowest_mixture_of_other_formulas": [{"formula": "LiYSe2", "space_group": "R-3m", "share_of_atoms": 0.667, "formation_energy_eV_per_atom": -1.961, "structure_is_from": "the Materials Project"}, {"formula": "LiTbSe2", "space_group": "R-3m", "share_of_atoms": 0.333, "formation_energy_eV_per_atom": -1.961, "structure_is_from": "the Materials Project"}], "energy_above_that_mixture_meV_per_atom": 0}, "notes_on_the_results": {"notes": ["Through its 6 Se, each Li shares edges with 6 Li, 2 Tb and 4 Y, and corners with 2 Tb and 4 Y. Through its 6 Se, Tb shares edges with 6 Li and 6 Y, and corners with 6 Li. Through its 6 Se, Y shares edges with 6 Li, 3 Tb and 3 Y, and corners with 6 Li.", "No moments survive from a start with parallel spins.", "The band gap is indirect, from Γ to the zone-boundary point k = (0.5, 0.5, −0.5). The least direct gap lies at a point near k = (0.01, 0.74, 0). Here k is in the reciprocal axes of the conventional cell."]}, "run_times": {"relaxation_and_ground_state": ["The learned potential PET-OMat, first guess at the structure, which DFT may not use (12 atoms): 7 s on 4 vCPUs (AMD EPYC).", "Our DFT code, r²SCAN single point, 2 runs (12 atoms): 28 s (36 k-points, spin-polarised) and 30 s (135 k-points) on 4 vCPUs (Intel Xeon).", "Our DFT code, r²SCAN relaxation (12 atoms, 36 k-points, 6 steps): 23 s on 4 vCPUs (Intel Xeon).", "Our DFT code, r²SCAN single point with band energies (12 atoms, 36 k-points, bands at 65 k-points): 8 s on 16 vCPUs (Intel Xeon).", "Our DFT code, r²SCAN single point with band energies, 3 runs (12 atoms, 36 k-points): from 18 s (bands at 15 k-points) to 35 s (bands at 32 k-points) on 4 vCPUs (Intel Xeon), summing to 77 s.", "Together these used 13 vCPU-minutes."]}}